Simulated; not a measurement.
{"formula": "Ba2GaSn3", "space_group": "Pmm2", "property": "optical response and colour of a metal", "method": {"name": "r²SCAN", "program": "dft", "known_error": "In our tests on 21 metals, its reflectance near 633 nm missed the measured one by 4 percentage points in the median, but by 19 to 28 in copper, TiN and AuAl₂, and in an earlier test by 38 in VN."}, "notes": ["The spectrum is that of independent particles, without local fields or spin–orbit coupling. The free electrons' damping isn't calculated, but taken as 0.1 eV. The transitions between bands are smeared by 0.1 eV, and their lifetimes, which would smooth peaks and dips, are left out.", "A reflectance is a flat surface's at normal incidence, and the colour is that of its mirror reflection in daylight. They and ε are means over polarisations. The film is free-standing and has that mean ε, and the sunlight is AM1.5G. The sphere is far smaller than the wavelength, and a value for a range is a mean over photon energy. The dip is the lowest clear local minimum from 390 to 750 nm, and its place is only rough.", "The lowest plasmon is taken as the first energy at which ε₁ rises through zero with an ε₂ under 2, or under 5 if that zero is sharp. The strongest peak of energy loss can lie far higher. Over 8 eV ε₁ often grazes zero, so the plasmon can be many eV wide, and another zero could have counted. Its energy hasn't been tested against measurement."], "caution": "The crystal's structure or ground state is in some doubt; see the notes after the results.", "structure": {"cell": {"a": 4.671, "b": 5.071, "c": 8.639}, "sites": [["Ba", "1a", 0, 0, 0], ["Ba", "1c", 0.5, 0, 0.4961], ["Ga", "1b", 0, 0.5, 0.6648], ["Sn", "1b", 0, 0.5, 0.3526], ["Sn", "1d", 0.5, 0.5, 0.1593], ["Sn", "1d", 0.5, 0.5, 0.8157]], "relaxed_in": "r²SCAN", "starting_structure": "a calculated one from the Alexandria database"}, "values": {"unscreened_plasma_energy_of_free_electrons_eV": 3.9, "least_unscreened_plasma_energy_over_polarisations_eV": 2.44, "polarisation_of_plasmon_and_onset": "along c", "lowest_plasmon_eV": 10.43, "interband_onset_eV": null, "reflectance_percent": {"450 nm": 41, "550 nm": 45, "633 nm": 45, "650 nm": 45}, "permittivity_at_633_nm": {"ε1": 1.5, "ε2": 16}, "dip_in_reflectance": {"wavelength_nm": 470, "reflectance_percent": 40}, "interband_ε2": {"0.5 eV": 37, "0.75 eV": 26, "1 eV": 17, "1.25 eV": 13, "1.5 eV": 12, "2 eV": 16, "3 eV": 11, "5 eV": 6.1}, "colour_CIELAB": {"L*": 73, "a*": 1, "b*": 4, "C*": 4}, "sunlight_absorbed_by_an_opaque_piece_percent": 50, "daylight_through_a_10_nm_film_percent": 33, "width_of_hyperbolic_range_eV": 0.0, "absorption_of_a_small_sphere_in_water_um2_per_um3": {"400 to 700 nm": 16, "700 to 1350 nm": 9.7}, "mean_interband_ε2_from_800_to_2500_nm": 20}, "ground_state": {"method": "r²SCAN", "program": "dft", "energy_above_hull_meV_per_atom": 81, "magnetic_order": "none"}, "notes_on_the_results": {"notes": ["The free electrons' plasma energy is 3.90 eV (3.8 along a, 2.4 along b and 5.0 along c). The plasmon is given for light polarised along c, where the crystal conducts best. With the transitions between bands, the lowest plasmon lies at 10.43 eV, where that polarisation's ε₁ rises through zero and ε₂, with the free electrons' part, is 0.26.", "Up to 8 eV, the mean ε₂ of the transitions between bands has a local peak of 15 at 1.9 eV. For light polarised along c, the ε₂ of the transitions between bands is already over 1 at 0.3 eV, the lowest energy that is looked at, so no onset is given. A clear window, in which it stays under 1 just above the plasmon, is looked for only where the plasmon lies under 5 eV.", "At 633 nm, by axis, ε is 6.6 + 22i along a, 4.1 + 5.3i along b and −6.1 + 20i along c. Depending on the polarisation, it reflects 51% along a, 25% along b and 60% along c, a contrast of 35 points.", "Between 0.5 and 5 eV, a small sphere of it in water absorbs with its most prominent peak at 1.42 eV, where its cross-section for each volume is 13 μm² per μm³ and ε is −1.2 + 5.2i for the polarisation that absorbs most. By 5 eV that cross-section has risen further, to 89. The sphere's plasmon needs ε₁ near −3.5 and a small ε₂.", "From 1.10 eV to 5.42 eV, ε₁ is negative for one polarisation and positive for another. But to count as hyperbolic it has to be larger in size than ε₂ in both, and no such range is 0.05 eV wide. Within that stretch it comes nearest at 3.81 eV, where ε is −5.0 + 9.0i along a, 5.0 + 7.9i along b and −5.1 + 8.1i along c.", "The remaining notes are on the crystal's structure and ground state.", "Another structure of this formula, one from Alexandria in space group Cm, lies 62 meV per atom below the crystal."]}, "run_times": {"this_property": ["r²SCAN single point with independent-particle optics (6 atoms, 320 k-points, 160-point k-mesh for the optics, 104 bands, k·p interpolation between the k-points): 61 s on 4 vCPUs (Intel Xeon)."]}}